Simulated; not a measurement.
{"material": "amorphous Ba₀.₆Al₀.₄O₁.₂ on GaN", "family": "amorphous insulators on GaN and silicon carbide", "design": {"channel": "GaN", "host": "Ba", "guest": "Al", "share": 0.4, "nitrogen": 0}, "what": "one periodic stack of amorphous Ba₀.₆Al₀.₄O₁.₂ and GaN(0001), with two interfaces", "formula": "Al20Ba30Ga120H18N120O69", "method": "Quenched from the melt with the learned potential PET-MAD, and partly relaxed in r²SCAN with the channel's inner planes held. The barriers use this stack's line-up, HSE06 edges for the channel, and dielectric-dependent PBE0 edges for the vibrating glass. The channel is two mirrored halves, whose backs are capped with hydrogen and face each other across a gap.", "check_against_measurements": {"summary": "Barriers for holes were compared with 18 photoemission values from three groups, mostly of simple oxides on GaN. A change of insulator within one group's values was 0.63 eV off, against 1.03 eV for predicting no change, but among the metal oxides alone it was hardly better than predicting no change. Barriers for electrons failed the same check (1.6 eV off, no better than no change), and oxynitrides, the interface's own dipole and the other properties are unchecked.", "properties": {"barrier for holes": {"bar": "missed, with an error in a change of 0.63 eV, where 0.5 was allowed and predicting no change gives 1.03", "least_change_taken_as_resolved": "0.65 eV"}}, "failed": {"barrier for electrons": "an error in a change of 1.63 eV, against a bar of 0.50 and 1.60 for predicting no change"}}, "caveats": ["The hybrid's gaps of these glasses can miss those of real films by about 2 eV either way. Silica's is 9.9 eV against a measured 8.9 (Afanas'ev and Stesmans, 2000), and MgO's barriers on GaN are 2.3 eV for holes and 0.1 for electrons, against a measured 1.2 and 2.8 (Supardan and colleagues, 2019)."], "caution": "Some of these results are doubtful; see the notes after them.", "quench_ps": 13.8, "barriers_ev": {"electrons": 1.801, "holes": 0.404}, "r2scan_gap_at_one_k_point_ev": 1.302, "largest_force_left_ev_angstrom": 0.201, "structure_from_learned_potential": {"lattice_angstrom": [[9.567, 5.524, 0.0], [-9.567, 5.524, 0.0], [0.0, 0.0, 52.368]], "sites_fractional": [["Ga", 0.9994, 0.4995, 0.5284], ["Ga", 0.1734, 0.8407, 0.5356], ["Ga", 0.0043, 0.002, 0.5353], ["Ga", 0.1716, 0.3367, 0.5352], ["Ga", 0.3353, 0.6649, 0.5374], ["Ga", 0.3353, 0.1712, 0.5374], ["Ga", 0.5052, 0.5036, 0.5359], ["Ga", 0.6714, 0.8343, 0.527], ["Ga", 0.5027, 0.0058, 0.536], ["Ga", 0.6662, 0.336, 0.5387], ["Ga", 0.8442, 0.67, 0.5356], ["Ga", 0.8294, 0.1662, 0.5388], ["N", 0.1699, 0.6694, 0.5245], ["N", 0.3367, 0.0039, 0.523], ["N", 0.1686, 0.1693, 0.5235], ["N", 0.3376, 0.5039, 0.5227], ["N", 0.5014, 0.8339, 0.5241], ["N", 0.502, 0.3364, 0.5241], ["N", 0.6755, 0.6682, 0.5231], ["N", 0.8373, 0.0049, 0.5233], ["N", 0.669, 0.171, 0.5242], ["N", 0.833, 0.4999, 0.5228], ["N", 0.0066, 0.837, 0.5226], ["N", 0.999, 0.3309, 0.524], ["Ga", 0.169, 0.6692, 0.4858], ["Ga", 0.3338, 0.0015, 0.4863], ["Ga", 0.1681, 0.167, 0.4864], ["Ga", 0.3341, 0.5004, 0.4862], ["Ga", 0.4975, 0.8337, 0.4857], ["Ga", 0.4999, 0.3328, 0.4869], ["Ga", 0.6673, 0.6638, 0.4852], ["Ga", 0.8368, 0.0037, 0.4854], ["Ga", 0.6673, 0.168, 0.487], ["Ga", 0.8305, 0.4991, 0.4854], ["Ga", 0.001, 0.8339, 0.4859], ["Ga", 0.9997, 0.3305, 0.4858], ["N", 0.0, 0.5, 0.474], ["N", 0.1667, 0.8333, 0.474], ["N", 0.0, 0.0, 0.474], ["N", 0.1667, 0.3333, 0.474], ["N", 0.3333, 0.6667, 0.474], ["N", 0.3333, 0.1667, 0.474], ["N", 0.5, 0.5, 0.474], ["N", 0.6667, 0.8333, 0.474], ["N", 0.5, 0.0, 0.474], ["N", 0.6667, 0.3333, 0.474], ["N", 0.8333, 0.6667, 0.474], ["N", 0.8333, 0.1667, 0.474], ["Ga", 0.0, 0.5, 0.4366], ["Ga", 0.1667, 0.8333, 0.4366], ["Ga", 0.0, 0.0, 0.4366], ["Ga", 0.1667, 0.3333, 0.4366], ["Ga", 0.3333, 0.6667, 0.4366], ["Ga", 0.3333, 0.1667, 0.4366], ["Ga", 0.5, 0.5, 0.4366], ["Ga", 0.6667, 0.8333, 0.4366], ["Ga", 0.5, 0.0, 0.4366], ["Ga", 0.6667, 0.3333, 0.4366], ["Ga", 0.8333, 0.6667, 0.4366], ["Ga", 0.8333, 0.1667, 0.4366], ["N", 0.1667, 0.6667, 0.4244], ["N", 0.3333, 1.0, 0.4244], ["N", 0.1667, 0.1667, 0.4244], ["N", 0.3333, 0.5, 0.4244], ["N", 0.5, 0.8333, 0.4244], ["N", 0.5, 0.3333, 0.4244], ["N", 0.6667, 0.6667, 0.4244], ["N", 0.8333, 1.0, 0.4244], ["N", 0.6667, 0.1667, 0.4244], ["N", 0.8333, 0.5, 0.4244], ["N", 0.0, 0.8333, 0.4244], ["N", 1.0, 0.3333, 0.4244], ["Ga", 0.1667, 0.6667, 0.387], ["Ga", 0.3333, 1.0, 0.387], ["Ga", 0.1667, 0.1667, 0.387], ["Ga", 0.3333, 0.5, 0.387], ["Ga", 0.5, 0.8333, 0.387], ["Ga", 0.5, 0.3333, 0.387], ["Ga", 0.6667, 0.6667, 0.387], ["Ga", 0.8333, 1.0, 0.387], ["Ga", 0.6667, 0.1667, 0.387], ["Ga", 0.8333, 0.5, 0.387], ["Ga", 0.0, 0.8333, 0.387], ["Ga", 1.0, 0.3333, 0.387], ["N", 0.0, 0.5, 0.3748], ["N", 0.1667, 0.8333, 0.3748], ["N", 0.0, 0.0, 0.3748], ["N", 0.1667, 0.3333, 0.3748], ["N", 0.3333, 0.6667, 0.3748], ["N", 0.3333, 0.1667, 0.3748], ["N", 0.5, 0.5, 0.3748], ["N", 0.6667, 0.8333, 0.3748], ["N", 0.5, 0.0, 0.3748], ["N", 0.6667, 0.3333, 0.3748], ["N", 0.8333, 0.6667, 0.3748], ["N", 0.8333, 0.1667, 0.3748], ["Ga", 0.0, 0.5, 0.3374], ["Ga", 0.1667, 0.8333, 0.3374], ["Ga", 0.0, 0.0, 0.3374], ["Ga", 0.1667, 0.3333, 0.3374], ["Ga", 0.3333, 0.6667, 0.3374], ["Ga", 0.3333, 0.1667, 0.3374], ["Ga", 0.5, 0.5, 0.3374], ["Ga", 0.6667, 0.8333, 0.3374], ["Ga", 0.5, 0.0, 0.3374], ["Ga", 0.6667, 0.3333, 0.3374], ["Ga", 0.8333, 0.6667, 0.3374], ["Ga", 0.8333, 0.1667, 0.3374], ["N", 0.1667, 0.6667, 0.3252], ["N", 0.3333, 1.0, 0.3252], ["N", 0.1667, 0.1667, 0.3252], ["N", 0.3333, 0.5, 0.3252], ["N", 0.5, 0.8333, 0.3252], ["N", 0.5, 0.3333, 0.3252], ["N", 0.6667, 0.6667, 0.3252], ["N", 0.8333, 1.0, 0.3252], ["N", 0.6667, 0.1667, 0.3252], ["N", 0.8333, 0.5, 0.3252], ["N", 0.0, 0.8333, 0.3252], ["N", 1.0, 0.3333, 0.3252], ["H", 0.3333, 1.0, 0.3057], ["H", 0.1667, 0.1667, 0.3057], ["H", 0.3333, 0.5, 0.3057], ["H", 0.5, 0.8333, 0.3057], ["H", 0.6667, 0.6667, 0.3057], ["H", 0.6667, 0.1667, 0.3057], ["H", 0.8333, 0.5, 0.3057], ["H", 0.0, 0.8333, 0.3057], ["H", 1.0, 0.3333, 0.3057], ["Ga", 0.9983, 0.5016, 0.0002], ["Ga", 0.164, 0.8334, 0.0002], ["Ga", 0.9977, 0.9991, 0.0082], ["Ga", 0.1679, 0.3409, 0.9988], ["Ga", 0.3319, 0.6684, 0.0007], ["Ga", 0.331, 0.1639, 0.9981], ["Ga", 0.5035, 0.5081, 0.9993], ["Ga", 0.6681, 0.8358, 0.9998], ["Ga", 0.497, 0.0022, 0.9995], ["Ga", 0.6672, 0.3336, 0.0009], ["Ga", 0.8321, 0.6677, 0.9995], ["Ga", 0.8333, 0.1721, 0.997], ["N", 0.1633, 0.6677, 0.0126], ["N", 0.33, 0.0012, 0.0126], ["N", 0.1665, 0.1704, 0.0107], ["N", 0.3344, 0.5012, 0.0123], ["N", 0.5006, 0.836, 0.0117], ["N", 0.4962, 0.3335, 0.0107], ["N", 0.6689, 0.6709, 0.013], ["N", 0.8333, 0.0066, 0.0118], ["N", 0.6664, 0.1648, 0.012], ["N", 0.834, 0.5034, 0.0125], ["N", 0.998, 0.8326, 0.0133], ["N", 0.9995, 0.3347, 0.0118], ["Ga", 0.1661, 0.6664, 0.0496], ["Ga", 0.3334, 0.0004, 0.0494], ["Ga", 0.1698, 0.1701, 0.0499], ["Ga", 0.3341, 0.5004, 0.0494], ["Ga", 0.4999, 0.8338, 0.0492], ["Ga", 0.4996, 0.3336, 0.0488], ["Ga", 0.667, 0.667, 0.0496], ["Ga", 0.8305, 0.0012, 0.0501], ["Ga", 0.6667, 0.166, 0.0492], ["Ga", 0.8338, 0.5006, 0.0496], ["Ga", 0.9997, 0.8305, 0.0507], ["Ga", 0.9996, 0.3332, 0.049], ["N", 0.0, 0.5, 0.0618], ["N", 0.1667, 0.8333, 0.0618], ["N", 0.0, 0.0, 0.0618], ["N", 0.1667, 0.3333, 0.0618], ["N", 0.3333, 0.6667, 0.0618], ["N", 0.3333, 0.1667, 0.0618], ["N", 0.5, 0.5, 0.0618], ["N", 0.6667, 0.8333, 0.0618], ["N", 0.5, 0.0, 0.0618], ["N", 0.6667, 0.3333, 0.0618], ["N", 0.8333, 0.6667, 0.0618], ["N", 0.8333, 0.1667, 0.0618], ["Ga", 0.0, 0.5, 0.0992], ["Ga", 0.1667, 0.8333, 0.0992], ["Ga", 0.0, 0.0, 0.0992], ["Ga", 0.1667, 0.3333, 0.0992], ["Ga", 0.3333, 0.6667, 0.0992], ["Ga", 0.3333, 0.1667, 0.0992], ["Ga", 0.5, 0.5, 0.0992], ["Ga", 0.6667, 0.8333, 0.0992], ["Ga", 0.5, 0.0, 0.0992], ["Ga", 0.6667, 0.3333, 0.0992], ["Ga", 0.8333, 0.6667, 0.0992], ["Ga", 0.8333, 0.1667, 0.0992], ["N", 0.1667, 0.6667, 0.1114], ["N", 0.3333, 1.0, 0.1114], ["N", 0.1667, 0.1667, 0.1114], ["N", 0.3333, 0.5, 0.1114], ["N", 0.5, 0.8333, 0.1114], ["N", 0.5, 0.3333, 0.1114], ["N", 0.6667, 0.6667, 0.1114], ["N", 0.8333, 1.0, 0.1114], ["N", 0.6667, 0.1667, 0.1114], ["N", 0.8333, 0.5, 0.1114], ["N", 0.0, 0.8333, 0.1114], ["N", 1.0, 0.3333, 0.1114], ["Ga", 0.1667, 0.6667, 0.1488], ["Ga", 0.3333, 1.0, 0.1488], ["Ga", 0.1667, 0.1667, 0.1488], ["Ga", 0.3333, 0.5, 0.1488], ["Ga", 0.5, 0.8333, 0.1488], ["Ga", 0.5, 0.3333, 0.1488], ["Ga", 0.6667, 0.6667, 0.1488], ["Ga", 0.8333, 1.0, 0.1488], ["Ga", 0.6667, 0.1667, 0.1488], ["Ga", 0.8333, 0.5, 0.1488], ["Ga", 0.0, 0.8333, 0.1488], ["Ga", 1.0, 0.3333, 0.1488], ["N", 0.0, 0.5, 0.161], ["N", 0.1667, 0.8333, 0.161], ["N", 0.0, 0.0, 0.161], ["N", 0.1667, 0.3333, 0.161], ["N", 0.3333, 0.6667, 0.161], ["N", 0.3333, 0.1667, 0.161], ["N", 0.5, 0.5, 0.161], ["N", 0.6667, 0.8333, 0.161], ["N", 0.5, 0.0, 0.161], ["N", 0.6667, 0.3333, 0.161], ["N", 0.8333, 0.6667, 0.161], ["N", 0.8333, 0.1667, 0.161], ["Ga", 0.0, 0.5, 0.1984], ["Ga", 0.1667, 0.8333, 0.1984], ["Ga", 0.0, 0.0, 0.1984], ["Ga", 0.1667, 0.3333, 0.1984], ["Ga", 0.3333, 0.6667, 0.1984], ["Ga", 0.3333, 0.1667, 0.1984], ["Ga", 0.5, 0.5, 0.1984], ["Ga", 0.6667, 0.8333, 0.1984], ["Ga", 0.5, 0.0, 0.1984], ["Ga", 0.6667, 0.3333, 0.1984], ["Ga", 0.8333, 0.6667, 0.1984], ["Ga", 0.8333, 0.1667, 0.1984], ["N", 0.1667, 0.6667, 0.2106], ["N", 0.3333, 1.0, 0.2106], ["N", 0.1667, 0.1667, 0.2106], ["N", 0.3333, 0.5, 0.2106], ["N", 0.5, 0.8333, 0.2106], ["N", 0.5, 0.3333, 0.2106], ["N", 0.6667, 0.6667, 0.2106], ["N", 0.8333, 1.0, 0.2106], ["N", 0.6667, 0.1667, 0.2106], ["N", 0.8333, 0.5, 0.2106], ["N", 0.0, 0.8333, 0.2106], ["N", 1.0, 0.3333, 0.2106], ["H", 0.3333, 1.0, 0.2301], ["H", 0.1667, 0.1667, 0.2301], ["H", 0.3333, 0.5, 0.2301], ["H", 0.5, 0.8333, 0.2301], ["H", 0.6667, 0.6667, 0.2301], ["H", 0.6667, 0.1667, 0.2301], ["H", 0.8333, 0.5, 0.2301], ["H", 0.0, 0.8333, 0.2301], ["H", 1.0, 0.3333, 0.2301], ["O", 0.1475, 0.5658, 0.7125], ["Al", 0.9457, 0.9029, 0.6351], ["O", 0.0843, 0.072, 0.6443], ["Al", 0.0468, 0.632, 0.8578], ["O", 0.4853, 0.7778, 0.7872], ["O", 0.6458, 0.5777, 0.6996], ["Ba", 0.6545, 0.7949, 0.8791], ["O", 0.1403, 0.8053, 0.6889], ["O", 0.0092, 0.8164, 0.6147], ["O", 0.854, 0.9756, 0.8488], ["O", 0.2027, 0.5781, 0.6422], ["O", 0.1525, 0.8466, 0.9656], ["O", 0.0167, 0.4757, 0.8732], ["O", 0.2988, 0.9285, 0.9204], ["Ba", 0.489, 0.8263, 0.9361], ["O", 0.1679, 0.354, 0.9631], ["O", 0.3081, 0.0305, 0.8708], ["Ba", 0.9623, 0.9829, 0.7603], ["O", 0.8187, 0.1461, 0.573], ["Al", 0.5873, 0.7012, 0.7782], ["O", 0.5362, 0.544, 0.965], ["Ba", 0.0472, 0.9871, 0.6935], ["O", 0.8921, 0.1522, 0.7757], ["O", 0.6886, 0.6943, 0.9196], ["O", 0.4633, 0.9959, 0.9651], ["Ba", 0.7381, 0.6322, 0.8223], ["Al", 0.3685, 0.5958, 0.6373], ["O", 0.1217, 0.9622, 0.7958], ["O", 0.1778, 0.5549, 0.9208], ["Ba", 0.8719, 0.5802, 0.6721], ["O", 0.9961, 0.9788, 0.5697], ["O", 0.412, 0.8311, 0.695], ["Al", 0.2367, 0.7525, 0.7089], ["Ba", 0.6476, 0.8112, 0.6718], ["O", 0.3728, 0.3072, 0.6893], ["O", 0.872, 0.7974, 0.6618], ["Ba", 0.0593, 0.932, 0.8423], ["O", 0.7648, 0.4191, 0.8145], ["O", 0.9652, 0.3132, 0.8223], ["Al", 0.3393, 0.9096, 0.888], ["O", 0.2866, 0.5008, 0.8743], ["O", 0.5101, 0.5411, 0.5699], ["O", 0.3306, 0.6483, 0.5723], ["O", 0.5195, 0.5362, 0.793], ["Ba", 0.3283, 0.4179, 0.7423], ["O", 0.3913, 0.0465, 0.6162], ["Ba", 0.7293, 0.4046, 0.8773], ["Al", 0.1665, 0.5059, 0.9526], ["Al", 0.3933, 0.4266, 0.868], ["O", 0.063, 0.6189, 0.8246], ["O", 0.1826, 0.8616, 0.572], ["Al", 0.3485, 0.0155, 0.5841], ["O", 0.1372, 0.1286, 0.8988], ["O", 0.8589, 0.4561, 0.6237], ["O", 0.8154, 0.9237, 0.6195], ["O", 0.8049, 0.3838, 0.9201], ["O", 0.3071, 0.137, 0.9621], ["O", 0.078, 0.2188, 0.7193], ["Al", 0.0164, 0.8436, 0.5822], ["Ba", 0.4198, 0.1308, 0.7182], ["Ba", 0.9214, 0.3082, 0.7336], ["O", 0.846, 0.1927, 0.9616], ["Ba", 0.5168, 0.3509, 0.9379], ["Ba", 0.7046, 0.5537, 0.6066], ["O", 0.6924, 0.8426, 0.9651], ["Ba", 0.5417, 0.9044, 0.7391], ["Ba", 0.0926, 0.7379, 0.77], ["O", 0.8365, 0.6859, 0.9647], ["O", 0.8898, 0.6829, 0.5692], ["Ba", 0.6808, 0.4055, 0.7634], ["O", 0.441, 0.331, 0.8899], ["O", 0.2783, 0.8507, 0.7381], ["Ba", 0.0506, 0.1104, 0.9432], ["Al", 0.7226, 0.6942, 0.7263], ["O", 0.9985, 0.4854, 0.9634], ["Ba", 0.6068, 0.8538, 0.5909], ["Al", 0.287, 0.1698, 0.881], ["Ba", 0.3078, 0.8497, 0.6514], ["O", 0.4922, 0.8998, 0.887], ["O", 0.4181, 0.2641, 0.7559], ["Al", 0.1864, 0.5643, 0.8882], ["O", 0.3322, 0.1542, 0.5718], ["O", 0.3486, 0.4706, 0.6141], ["Al", 0.3083, 0.9801, 0.9523], ["O", 0.4327, 0.554, 0.665], ["O", 0.5383, 0.5584, 0.8529], ["Ba", 0.0776, 0.5908, 0.6027], ["O", 0.9915, 0.4471, 0.7801], ["O", 0.6565, 0.1977, 0.7332], ["O", 0.1895, 0.3574, 0.5696], ["O", 0.2063, 0.7316, 0.8764], ["Ba", 0.0171, 0.1659, 0.6006], ["O", 0.9151, 0.6694, 0.8645], ["O", 0.5969, 0.4286, 0.6518], ["Ba", 0.7229, 0.0086, 0.812], ["Al", 0.0188, 0.3035, 0.7906], ["Ba", 0.1751, 0.4011, 0.6821], ["Al", 0.829, 0.3367, 0.9508], ["Ba", 0.3273, 0.5711, 0.8165], ["O", 0.4843, 0.9947, 0.5706], ["Al", 0.344, 0.4995, 0.5816], ["O", 0.8, 0.8709, 0.7163], ["O", 0.4838, 0.7726, 0.6309], ["Ba", 0.997, 0.6816, 0.9287], ["Ba", 0.6858, 0.2174, 0.6059], ["Ba", 0.0205, 0.2346, 0.8659], ["Ba", 0.3275, 0.2178, 0.8005], ["Al", 0.5165, 0.4623, 0.6778], ["O", 0.7559, 0.8212, 0.7897], ["O", 0.6905, 0.3368, 0.9668], ["O", 0.6828, 0.3643, 0.5723], ["O", 0.8396, 0.6595, 0.744], ["Al", 0.6908, 0.6928, 0.9526], ["O", 0.5762, 0.6724, 0.7449], ["O", 0.2702, 0.2602, 0.8524], ["Al", 0.9349, 0.4517, 0.8124], ["O", 0.1912, 0.3436, 0.7876], ["O", 0.3044, 0.6525, 0.9665], ["Ba", 0.3478, 0.2388, 0.6339]]}, "structure_after_r2scan": {"lattice_angstrom": [[9.567, 5.524, 0.0], [-9.567, 5.524, 0.0], [0.0, 0.0, 52.368]], "sites_fractional": [["Ga", 0.9984, 0.4988, 0.5291], ["Ga", 0.1694, 0.8392, 0.5363], ["Ga", 0.0061, 0.0017, 0.5354], ["Ga", 0.1698, 0.3341, 0.5358], ["Ga", 0.333, 0.6628, 0.538], ["Ga", 0.3354, 0.1694, 0.5381], ["Ga", 0.5036, 0.5026, 0.536], ["Ga", 0.6706, 0.8336, 0.528], ["Ga", 0.4996, 0.0028, 0.5366], ["Ga", 0.666, 0.3361, 0.539], ["Ga", 0.8412, 0.6688, 0.5365], ["Ga", 0.8256, 0.1634, 0.5394], ["N", 0.1689, 0.669, 0.5247], ["N", 0.3341, 0.0015, 0.5233], ["N", 0.1702, 0.1692, 0.5235], ["N", 0.3352, 0.5021, 0.5229], ["N", 0.4998, 0.8319, 0.5243], ["N", 0.5011, 0.3354, 0.5243], ["N", 0.6735, 0.6672, 0.5231], ["N", 0.8372, 0.0037, 0.5237], ["N", 0.6661, 0.1688, 0.5244], ["N", 0.8329, 0.5005, 0.523], ["N", 0.0038, 0.8345, 0.5227], ["N", 0.9972, 0.3294, 0.5245], ["Ga", 0.169, 0.6693, 0.4862], ["Ga", 0.3335, 0.0013, 0.4866], ["Ga", 0.1686, 0.1672, 0.4866], ["Ga", 0.3337, 0.5002, 0.4864], ["Ga", 0.4975, 0.8335, 0.4861], ["Ga", 0.4996, 0.3325, 0.4872], ["Ga", 0.6673, 0.6641, 0.4855], ["Ga", 0.8366, 0.0034, 0.4859], ["Ga", 0.6668, 0.1678, 0.4874], ["Ga", 0.8306, 0.4993, 0.4858], ["Ga", 0.0008, 0.8335, 0.4862], ["Ga", 0.9996, 0.3304, 0.4863], ["N", 0.0, 0.5, 0.474], ["N", 0.1667, 0.8333, 0.474], ["N", 0.0, 0.0, 0.474], ["N", 0.1667, 0.3333, 0.474], ["N", 0.3333, 0.6667, 0.474], ["N", 0.3333, 0.1667, 0.474], ["N", 0.5, 0.5, 0.474], ["N", 0.6667, 0.8333, 0.474], ["N", 0.5, 0.0, 0.474], ["N", 0.6667, 0.3333, 0.474], ["N", 0.8333, 0.6667, 0.474], ["N", 0.8333, 0.1667, 0.474], ["Ga", 0.0, 0.5, 0.4366], ["Ga", 0.1667, 0.8333, 0.4366], ["Ga", 0.0, 0.0, 0.4366], ["Ga", 0.1667, 0.3333, 0.4366], ["Ga", 0.3333, 0.6667, 0.4366], ["Ga", 0.3333, 0.1667, 0.4366], ["Ga", 0.5, 0.5, 0.4366], ["Ga", 0.6667, 0.8333, 0.4366], ["Ga", 0.5, 0.0, 0.4366], ["Ga", 0.6667, 0.3333, 0.4366], ["Ga", 0.8333, 0.6667, 0.4366], ["Ga", 0.8333, 0.1667, 0.4366], ["N", 0.1667, 0.6667, 0.4244], ["N", 0.3333, 1.0, 0.4244], ["N", 0.1667, 0.1667, 0.4244], ["N", 0.3333, 0.5, 0.4244], ["N", 0.5, 0.8333, 0.4244], ["N", 0.5, 0.3333, 0.4244], ["N", 0.6667, 0.6667, 0.4244], ["N", 0.8333, 1.0, 0.4244], ["N", 0.6667, 0.1667, 0.4244], ["N", 0.8333, 0.5, 0.4244], ["N", 0.0, 0.8333, 0.4244], ["N", 1.0, 0.3333, 0.4244], ["Ga", 0.1667, 0.6667, 0.387], ["Ga", 0.3333, 1.0, 0.387], ["Ga", 0.1667, 0.1667, 0.387], ["Ga", 0.3333, 0.5, 0.387], ["Ga", 0.5, 0.8333, 0.387], ["Ga", 0.5, 0.3333, 0.387], ["Ga", 0.6667, 0.6667, 0.387], ["Ga", 0.8333, 1.0, 0.387], ["Ga", 0.6667, 0.1667, 0.387], ["Ga", 0.8333, 0.5, 0.387], ["Ga", 0.0, 0.8333, 0.387], ["Ga", 1.0, 0.3333, 0.387], ["N", 0.0, 0.5, 0.3748], ["N", 0.1667, 0.8333, 0.3748], ["N", 0.0, 0.0, 0.3748], ["N", 0.1667, 0.3333, 0.3748], ["N", 0.3333, 0.6667, 0.3748], ["N", 0.3333, 0.1667, 0.3748], ["N", 0.5, 0.5, 0.3748], ["N", 0.6667, 0.8333, 0.3748], ["N", 0.5, 0.0, 0.3748], ["N", 0.6667, 0.3333, 0.3748], ["N", 0.8333, 0.6667, 0.3748], ["N", 0.8333, 0.1667, 0.3748], ["Ga", 0.0, 0.5, 0.3374], ["Ga", 0.1667, 0.8333, 0.3374], ["Ga", 0.0, 0.0, 0.3374], ["Ga", 0.1667, 0.3333, 0.3374], ["Ga", 0.3333, 0.6667, 0.3374], ["Ga", 0.3333, 0.1667, 0.3374], ["Ga", 0.5, 0.5, 0.3374], ["Ga", 0.6667, 0.8333, 0.3374], ["Ga", 0.5, 0.0, 0.3374], ["Ga", 0.6667, 0.3333, 0.3374], ["Ga", 0.8333, 0.6667, 0.3374], ["Ga", 0.8333, 0.1667, 0.3374], ["N", 0.1667, 0.6667, 0.3252], ["N", 0.3333, 1.0, 0.3252], ["N", 0.1667, 0.1667, 0.3252], ["N", 0.3333, 0.5, 0.3252], ["N", 0.5, 0.8333, 0.3252], ["N", 0.5, 0.3333, 0.3252], ["N", 0.6667, 0.6667, 0.3252], ["N", 0.8333, 1.0, 0.3252], ["N", 0.6667, 0.1667, 0.3252], ["N", 0.8333, 0.5, 0.3252], ["N", 0.0, 0.8333, 0.3252], ["N", 1.0, 0.3333, 0.3252], ["H", 0.3333, 1.0, 0.3057], ["H", 0.1667, 0.1667, 0.3057], ["H", 0.3333, 0.5, 0.3057], ["H", 0.5, 0.8333, 0.3057], ["H", 0.6667, 0.6667, 0.3057], ["H", 0.6667, 0.1667, 0.3057], ["H", 0.8333, 0.5, 0.3057], ["H", 0.0, 0.8333, 0.3057], ["H", 1.0, 0.3333, 0.3057], ["Ga", 0.9978, 0.499, 0.9996], ["Ga", 0.1625, 0.8309, 0.9998], ["Ga", 0.9971, 0.9971, 0.0081], ["Ga", 0.1669, 0.3374, 0.9991], ["Ga", 0.3305, 0.6654, 0.0004], ["Ga", 0.3303, 0.1607, 0.9977], ["Ga", 0.5018, 0.505, 0.9996], ["Ga", 0.6672, 0.833, 0.9994], ["Ga", 0.4953, 0.9994, 0.999], ["Ga", 0.6668, 0.3313, 0.0009], ["Ga", 0.8312, 0.665, 0.9993], ["Ga", 0.8322, 0.1697, 0.997], ["N", 0.1624, 0.6655, 0.0124], ["N", 0.329, 0.9986, 0.0125], ["N", 0.1666, 0.1677, 0.0111], ["N", 0.3332, 0.499, 0.0125], ["N", 0.4997, 0.8335, 0.0114], ["N", 0.4955, 0.3306, 0.0108], ["N", 0.6684, 0.6688, 0.0131], ["N", 0.8323, 0.004, 0.0118], ["N", 0.6649, 0.1617, 0.0121], ["N", 0.8341, 0.5014, 0.0124], ["N", 0.9968, 0.8304, 0.0132], ["N", 0.9985, 0.3326, 0.0119], ["Ga", 0.1658, 0.6661, 0.0494], ["Ga", 0.3333, 0.0001, 0.0492], ["Ga", 0.1699, 0.1699, 0.0497], ["Ga", 0.3339, 0.5002, 0.0494], ["Ga", 0.4997, 0.8336, 0.0489], ["Ga", 0.4993, 0.3331, 0.0486], ["Ga", 0.667, 0.6668, 0.0495], ["Ga", 0.8301, 0.001, 0.0499], ["Ga", 0.6663, 0.1654, 0.049], ["Ga", 0.834, 0.5005, 0.0494], ["Ga", 0.9995, 0.8301, 0.0505], ["Ga", 0.9994, 0.3332, 0.0489], ["N", 0.0, 0.5, 0.0618], ["N", 0.1667, 0.8333, 0.0618], ["N", 0.0, 0.0, 0.0618], ["N", 0.1667, 0.3333, 0.0618], ["N", 0.3333, 0.6667, 0.0618], ["N", 0.3333, 0.1667, 0.0618], ["N", 0.5, 0.5, 0.0618], ["N", 0.6667, 0.8333, 0.0618], ["N", 0.5, 0.0, 0.0618], ["N", 0.6667, 0.3333, 0.0618], ["N", 0.8333, 0.6667, 0.0618], ["N", 0.8333, 0.1667, 0.0618], ["Ga", 0.0, 0.5, 0.0992], ["Ga", 0.1667, 0.8333, 0.0992], ["Ga", 0.0, 0.0, 0.0992], ["Ga", 0.1667, 0.3333, 0.0992], ["Ga", 0.3333, 0.6667, 0.0992], ["Ga", 0.3333, 0.1667, 0.0992], ["Ga", 0.5, 0.5, 0.0992], ["Ga", 0.6667, 0.8333, 0.0992], ["Ga", 0.5, 0.0, 0.0992], ["Ga", 0.6667, 0.3333, 0.0992], ["Ga", 0.8333, 0.6667, 0.0992], ["Ga", 0.8333, 0.1667, 0.0992], ["N", 0.1667, 0.6667, 0.1114], ["N", 0.3333, 1.0, 0.1114], ["N", 0.1667, 0.1667, 0.1114], ["N", 0.3333, 0.5, 0.1114], ["N", 0.5, 0.8333, 0.1114], ["N", 0.5, 0.3333, 0.1114], ["N", 0.6667, 0.6667, 0.1114], ["N", 0.8333, 1.0, 0.1114], ["N", 0.6667, 0.1667, 0.1114], ["N", 0.8333, 0.5, 0.1114], ["N", 0.0, 0.8333, 0.1114], ["N", 1.0, 0.3333, 0.1114], ["Ga", 0.1667, 0.6667, 0.1488], ["Ga", 0.3333, 1.0, 0.1488], ["Ga", 0.1667, 0.1667, 0.1488], ["Ga", 0.3333, 0.5, 0.1488], ["Ga", 0.5, 0.8333, 0.1488], ["Ga", 0.5, 0.3333, 0.1488], ["Ga", 0.6667, 0.6667, 0.1488], ["Ga", 0.8333, 1.0, 0.1488], ["Ga", 0.6667, 0.1667, 0.1488], ["Ga", 0.8333, 0.5, 0.1488], ["Ga", 0.0, 0.8333, 0.1488], ["Ga", 1.0, 0.3333, 0.1488], ["N", 0.0, 0.5, 0.161], ["N", 0.1667, 0.8333, 0.161], ["N", 0.0, 0.0, 0.161], ["N", 0.1667, 0.3333, 0.161], ["N", 0.3333, 0.6667, 0.161], ["N", 0.3333, 0.1667, 0.161], ["N", 0.5, 0.5, 0.161], ["N", 0.6667, 0.8333, 0.161], ["N", 0.5, 0.0, 0.161], ["N", 0.6667, 0.3333, 0.161], ["N", 0.8333, 0.6667, 0.161], ["N", 0.8333, 0.1667, 0.161], ["Ga", 0.0, 0.5, 0.1984], ["Ga", 0.1667, 0.8333, 0.1984], ["Ga", 0.0, 0.0, 0.1984], ["Ga", 0.1667, 0.3333, 0.1984], ["Ga", 0.3333, 0.6667, 0.1984], ["Ga", 0.3333, 0.1667, 0.1984], ["Ga", 0.5, 0.5, 0.1984], ["Ga", 0.6667, 0.8333, 0.1984], ["Ga", 0.5, 0.0, 0.1984], ["Ga", 0.6667, 0.3333, 0.1984], ["Ga", 0.8333, 0.6667, 0.1984], ["Ga", 0.8333, 0.1667, 0.1984], ["N", 0.1667, 0.6667, 0.2106], ["N", 0.3333, 1.0, 0.2106], ["N", 0.1667, 0.1667, 0.2106], ["N", 0.3333, 0.5, 0.2106], ["N", 0.5, 0.8333, 0.2106], ["N", 0.5, 0.3333, 0.2106], ["N", 0.6667, 0.6667, 0.2106], ["N", 0.8333, 1.0, 0.2106], ["N", 0.6667, 0.1667, 0.2106], ["N", 0.8333, 0.5, 0.2106], ["N", 0.0, 0.8333, 0.2106], ["N", 1.0, 0.3333, 0.2106], ["H", 0.3333, 1.0, 0.2301], ["H", 0.1667, 0.1667, 0.2301], ["H", 0.3333, 0.5, 0.2301], ["H", 0.5, 0.8333, 0.2301], ["H", 0.6667, 0.6667, 0.2301], ["H", 0.6667, 0.1667, 0.2301], ["H", 0.8333, 0.5, 0.2301], ["H", 0.0, 0.8333, 0.2301], ["H", 1.0, 0.3333, 0.2301], ["O", 0.0528, 0.547, 0.7082], ["Al", 0.9316, 0.8774, 0.634], ["O", 0.0496, 0.0517, 0.6439], ["Al", 0.0329, 0.5856, 0.858], ["O", 0.4138, 0.6935, 0.7873], ["O", 0.6187, 0.5267, 0.7014], ["Ba", 0.6119, 0.7421, 0.8785], ["O", 0.1479, 0.8354, 0.6899], ["O", 0.0234, 0.8074, 0.6164], ["O", 0.813, 0.9246, 0.8497], ["O", 0.2, 0.5668, 0.6412], ["O", 0.1468, 0.8407, 0.9654], ["O", 0.029, 0.4388, 0.8725], ["O", 0.2891, 0.9133, 0.92], ["Ba", 0.4852, 0.8199, 0.9354], ["O", 0.1661, 0.3448, 0.9637], ["O", 0.2802, 0.9971, 0.8698], ["Ba", 0.9101, 0.9178, 0.7634], ["O", 0.8065, 0.1396, 0.5735], ["Al", 0.5315, 0.6345, 0.7786], ["O", 0.5322, 0.5376, 0.9655], ["Ba", 0.0199, 0.9851, 0.6928], ["O", 0.8334, 0.0894, 0.7758], ["O", 0.6748, 0.6735, 0.9199], ["O", 0.4568, 0.9865, 0.9648], ["Ba", 0.7186, 0.5919, 0.8194], ["Al", 0.3651, 0.5787, 0.6384], ["O", 0.0548, 0.8853, 0.8003], ["O", 0.1811, 0.5371, 0.9205], ["Ba", 0.851, 0.5595, 0.6737], ["O", 0.0165, 0.9911, 0.5696], ["O", 0.3543, 0.7548, 0.6982], ["Al", 0.1868, 0.7267, 0.7097], ["Ba", 0.6132, 0.7613, 0.6806], ["O", 0.3439, 0.2644, 0.6914], ["O", 0.8349, 0.7699, 0.6592], ["Ba", 0.0174, 0.8755, 0.8482], ["O", 0.7329, 0.3642, 0.8202], ["O", 0.9271, 0.2514, 0.8226], ["Al", 0.3201, 0.8832, 0.8874], ["O", 0.3185, 0.5081, 0.8746], ["O", 0.5064, 0.5406, 0.5698], ["O", 0.3229, 0.6405, 0.5728], ["O", 0.4805, 0.4731, 0.7936], ["Ba", 0.2861, 0.352, 0.7423], ["O", 0.3796, 0.0281, 0.6168], ["Ba", 0.6941, 0.3723, 0.8744], ["Al", 0.166, 0.496, 0.9524], ["Al", 0.3853, 0.3937, 0.8688], ["O", 0.0367, 0.5602, 0.8248], ["O", 0.1713, 0.8553, 0.5724], ["Al", 0.3386, 0.0025, 0.5845], ["O", 0.1027, 0.0834, 0.898], ["O", 0.847, 0.4512, 0.6265], ["O", 0.8263, 0.8791, 0.6089], ["O", 0.7992, 0.3767, 0.92], ["O", 0.3058, 0.1309, 0.9619], ["O", 0.0403, 0.2111, 0.7158], ["Al", 0.0029, 0.8418, 0.5844], ["Ba", 0.3726, 0.0744, 0.7178], ["Ba", 0.8661, 0.2652, 0.7338], ["O", 0.8435, 0.1856, 0.9618], ["Ba", 0.524, 0.351, 0.9371], ["Ba", 0.6863, 0.552, 0.6091], ["O", 0.6909, 0.8367, 0.9649], ["Ba", 0.4807, 0.845, 0.7439], ["Ba", 0.0452, 0.673, 0.7724], ["O", 0.8324, 0.6783, 0.9645], ["O", 0.8756, 0.6844, 0.5705], ["Ba", 0.6185, 0.3279, 0.7687], ["O", 0.4094, 0.2883, 0.8923], ["O", 0.2296, 0.8039, 0.7406], ["Ba", 0.0477, 0.0991, 0.9432], ["Al", 0.6866, 0.6297, 0.7302], ["O", 0.9977, 0.4781, 0.9631], ["Ba", 0.5916, 0.8391, 0.5927], ["Al", 0.2584, 0.1344, 0.8812], ["Ba", 0.2997, 0.8328, 0.6525], ["O", 0.4748, 0.8778, 0.887], ["O", 0.3556, 0.188, 0.758], ["Al", 0.1934, 0.543, 0.8878], ["O", 0.3422, 0.1524, 0.5724], ["O", 0.3555, 0.4647, 0.614], ["Al", 0.3022, 0.9711, 0.9516], ["O", 0.4103, 0.5168, 0.6664], ["O", 0.5499, 0.5013, 0.8559], ["Ba", 0.0589, 0.5834, 0.6033], ["O", 0.9423, 0.3852, 0.7812], ["O", 0.6017, 0.129, 0.7364], ["O", 0.185, 0.3485, 0.5703], ["O", 0.1906, 0.7024, 0.8765], ["Ba", 0.9999, 0.1543, 0.601], ["O", 0.9004, 0.6205, 0.8656], ["O", 0.5652, 0.3857, 0.6523], ["Ba", 0.6757, 0.9532, 0.8139], ["Al", 0.9668, 0.2377, 0.7899], ["Ba", 0.1576, 0.4226, 0.6847], ["Al", 0.8264, 0.3291, 0.9503], ["Ba", 0.2688, 0.4936, 0.8168], ["O", 0.4748, 0.9826, 0.5709], ["Al", 0.3389, 0.4924, 0.582], ["O", 0.7876, 0.8061, 0.7197], ["O", 0.4897, 0.7568, 0.6352], ["Ba", 0.9868, 0.6611, 0.927], ["Ba", 0.6674, 0.217, 0.6064], ["Ba", 0.9798, 0.1821, 0.8666], ["Ba", 0.2625, 0.1404, 0.8023], ["Al", 0.4877, 0.4165, 0.6791], ["O", 0.6943, 0.7672, 0.7902], ["O", 0.6908, 0.3311, 0.9671], ["O", 0.6884, 0.3701, 0.5723], ["O", 0.7782, 0.5794, 0.7516], ["Al", 0.6858, 0.6843, 0.9527], ["O", 0.5324, 0.6163, 0.745], ["O", 0.2472, 0.2365, 0.8536], ["Al", 0.8994, 0.3933, 0.8144], ["O", 0.1362, 0.2697, 0.7862], ["O", 0.3009, 0.645, 0.9664], ["Ba", 0.321, 0.2132, 0.6343]]}, "definitions": "The barrier for holes is the channel's valence edge less the insulator's, and that for electrons is the insulator's conduction edge less the channel's. By our own rule, the glass's valence edge passes over one filled level for every 20 anions, which in oxides usually puts it 0.2 to 0.7 eV under the highest, and with nitrogen can put it further. Its conduction edge passes over up to as many empty levels that are spread over fewer than ten atoms.", "notes_on_the_results": {"known_limit": "Against 12 measured cases on GaN and SiC, ten of this method's conduction edges were within about 0.8 eV, as often high as low. MgO's was about 3 eV too low, and that of an oxide of Al and Ti 1.5 eV too high. So a change in the barrier for electrons between insulators was no better than predicting none. "}, "run_times": ["r²SCAN and HSE06 on the channel's crystal (4 atoms): 11 s on 16 vCPUs (Intel Xeon).", "melt, quench and vibrations of the glass with PET-MAD, 6 runs (99 atoms): 1,309 to 2,111 s each on 4 vCPUs (AMD EPYC).", "r²SCAN relaxation of the glass in the DFT code, 6 runs (99 atoms): 98 to 584 s each on 16 vCPUs (AMD EPYC).", "levels of the glass in the DFT code, once with HSE06 and twice with dielectric-dependent PBE0, 6 runs (99 atoms): 202 to 371 s each on 16 vCPUs (AMD EPYC).", "melt and quench of the insulator on the channel with PET-MAD, 10 runs (287 atoms): 1,217 to 4,203 s each on 16 vCPUs (AMD EPYC).", "r²SCAN relaxation of the stack in the DFT code, 10 runs (377 atoms): 624 to 1,492 s each on 16 vCPUs (AMD EPYC, Intel Xeon)."]}